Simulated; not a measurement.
{"formula": "KMgP3O9", "space_group": "P-6c2", "property": "point defect", "of": {"defect": "Cl on O's site", "site": ["O", "12l", 0.0741, 0.4115, 0.12]}, "method": {"name": "HSE06 supercell at one k-point, with the atoms held where r²SCAN left them after a search in PBEsol, and corrected for its size", "program": "VASP 6.6.1, with our DFT code for the band gap and the permittivities, and pydefect 0.10.1 for the correction"}, "notes": ["Charges from +1 to −1 were calculated, in a supercell of 84 atoms whose images lie 9.8 Å apart. There, at one mean-value k-point, away from Γ, VASP relaxed twelve defect structures with PBEsol, and then, with r²SCAN, the best at each charge that the defect held. A relaxation stops, often at its first step in the second functional, once it is predicted to gain under 4 meV more in the first or 8 meV in the second, and that gain is counted. One that runs out of steps may have up to 50 meV left. The size correction (after Kumagai and Oba) uses a static permittivity of 4.9 to 5.3 by axis. Of two sites it is on the one that is lowest at a charge of +1, by 1.56 eV in PBEsol. Its other charges were started only there, and on another site its levels may differ.", "Only the nearest neighbours are listed, so longer bonds may be left out.", "The remaining notes are on the crystal's structure and ground state.", "A real form can lie above another if it is made at high pressure or temperature. DFT can also misrank two forms, as r²SCAN puts rutile above anatase, and hcp Co above bcc.", "The gap in r²SCAN is typically 20 to 30% too narrow, by our tests."], "caution": "Some of these results are doubtful; see the notes after them.", "structure": {"cell": {"a": 6.623, "c": 9.822}, "sites": [["K", "2a", 0, 0, 0], ["Mg", "2c", "1/3", "2/3", 0], ["P", "6k", 0.4416, 0.049, 0.25], ["O", "6k", 0.4275, 0.2839, 0.25], ["O", "12l", 0.0741, 0.4115, 0.12]], "relaxed_in": "r²SCAN", "starting_structure": "a measured one from the Crystallography Open Database"}, "values": {"host_band_gap_eV": 7.01, "stable_charges": [1, -1], "transition_levels": [{"charges": "+1/-1", "above_valence_band_eV": 4.15, "below_conduction_band_eV": 2.87}]}, "ground_state": {"method": "r²SCAN", "program": "our DFT code", "energy_above_hull_meV_per_atom": 6, "magnetic_order": "none"}, "notes_on_the_results": {"notes": ["VASP then ran HSE06 on three of the defect's structures and on the perfect cell, with the atoms held. Those are the states that were stable in r²SCAN or might become so, and the hybrid hasn't tested any other charge. The valence-band top is the perfect cell's highest level, moved by r²SCAN's step from its k-point to the true top, and the gap of 7.0 eV is HSE06's by our DFT code.", "As the Fermi level rises through the gap, the defect's charge goes from +1 to −1. (+1/−1) lies 4.15 eV above the valence-band top and 2.87 eV below the conduction-band bottom. It takes more than one electron at once (negative U), and there the charge 0 lies 0.50 eV higher.", "Counting from the valence-band top, the study from r²SCAN's energies, in the same gap, has (+1/−1) at 4.08 eV.", "At a charge of +1, it has 1 P at 1.99 Å and 1 Mg at 2.77 Å, where O had 1 P at 1.49 Å and 1 Mg at 2.07 Å, and lies 0.9 Å off the site. At a charge of −1, it has 1 Mg at 2.33 Å and 1 K at 2.80 Å, where O had 1 P at 1.49 Å, 1 Mg at 2.07 Å and 1 K at 2.78 Å (of which 1 P is now 3.38 Å away), and lies 0.4 Å off the site, and one P atom has moved 1.7 Å away from the defect's site.", "HSE06 often makes so wide a gap too narrow, by a few tenths of an eV or, in the widest, by over 2 eV, so levels may lie further from one edge or both than is given, and one just inside the true gap may be missed.", "The remaining notes are on the crystal's structure and ground state.", "The crystal lies 6 meV per atom above another structure of this formula, one from our own calculations in space group R3."], "on_the_method": {"known_error": "Twenty donors' levels were 0.13 eV from measured ones on average, but the eight deeper than 0.1 eV were 0.3 off and the worst 1.2."}}, "run_times": {"this_property": ["Our DFT code, r²SCAN single point (28 atoms, 48 k-points): 18 s on 4 vCPUs (AMD EPYC).", "Our DFT code, HSE06 single point with band energies (28 atoms, 18 k-points, bands at 1 k-point): 48 s on 16 vCPUs (AMD EPYC).", "Our DFT code, r²SCAN single point with band energies (28 atoms, 75 k-points, bands at 4 k-points): 18 s on 4 vCPUs (AMD EPYC).", "Our DFT code, r²SCAN DFPT Γ-point phonons, permittivity and Born charges with their ground state (28 atoms, 48 k-points, further k-points of its own for the field's response): 70 s on 16 vCPUs (AMD EPYC).", "pydefect, finite-size charge corrections, 13 runs: 2 to 3 s each on 4 vCPUs, summing to 28 s.", "Its runs, timed or not, include those on the perfect crystal, and the semilocal search for the defect's structures."]}}